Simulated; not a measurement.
{"material": "amorphous B₀.₈Si₀.₂O₁.₆ on 4H-SiC", "family": "amorphous insulators on GaN and silicon carbide", "design": {"channel": "4H-SiC", "host": "B", "guest": "Si", "share": 0.2, "nitrogen": 0}, "what": "one cell of amorphous B₀.₈Si₀.₂O₁.₆", "formula": "B40O80Si10", "method": "Quenched from the melt with the learned potential PET-MAD, which also gave the vibrations, and relaxed with its cell in r²SCAN (our DFT code). The gap with vibrations is from one snapshot, so its difference from the gap at rest is noisy. A gap is at Γ. It passes over one filled level for every 20 anions, and up to as many empty ones that are spread over fewer than ten atoms. The optical permittivity is from r²SCAN in VASP.", "check_against_measurements": {"summary": "Barriers for holes were compared with 18 photoemission values from three groups, mostly of simple oxides on GaN. A change of insulator within one group's values was 0.63 eV off, against 1.03 eV for predicting no change, but among the metal oxides alone it was hardly better than predicting no change. Barriers for electrons failed the same check (1.6 eV off, no better than no change), and oxynitrides, the interface's own dipole and the other properties are unchecked.", "properties": {"barrier for holes": {"bar": "missed, with an error in a change of 0.63 eV, where 0.5 was allowed and predicting no change gives 1.03", "least_change_taken_as_resolved": "0.65 eV"}}, "failed": {"barrier for electrons": "an error in a change of 1.63 eV, against a bar of 0.50 and 1.60 for predicting no change"}}, "known_limit": "Against 12 measured cases on GaN and SiC, ten of this method's conduction edges were within about 0.8 eV, as often high as low. MgO's was about 3 eV too low, and that of an oxide of Al and Ti 1.5 eV too high. So a change in the barrier for electrons between insulators was no better than predicting none.", "caveats": ["By our own rule, a cell is partly crystallised if its cations' strongest Bragg peak is over half a perfect crystal's. Glassy ones have 0.15 to 0.4 of it, and some lie between.", "The hybrid's gaps of these glasses can miss those of real films by about 2 eV either way. Silica's is 9.9 eV against a measured 8.9 (Afanas'ev and Stesmans, 2000), and MgO's barriers on GaN are 2.3 eV for holes and 0.1 for electrons, against a measured 1.2 and 2.8 (Supardan and colleagues, 2019)."], "quench_ps": 13.8, "partly_crystallised": false, "density_g_cm3": 1.65, "optical_permittivity_zz": 1.945, "gap_ev": {"r2scan": 6.699, "hse06": 7.727, "dielectric_dependent_pbe0": 11.14, "dielectric_dependent_pbe0_with_vibrations": 10.615}, "cations": {"B": {"anions_around": 3.0, "median_bond_angstrom": 1.366}, "Si": {"anions_around": 4.0, "median_bond_angstrom": 1.614}}, "largest_force_left_ev_angstrom": 0.044, "structure_from_learned_potential": {"lattice_angstrom": [[12.389, 0.0, 0.0], [0.0, 12.389, 0.0], [0.0, 0.0, 12.389]], "sites_fractional": [["O", 0.2238, 0.3561, 0.819], ["O", 0.1457, 0.5174, 0.7038], ["O", 0.8944, 0.8555, 0.2538], ["O", 0.1575, 0.0012, 0.1043], ["B", 0.6148, 0.4449, 0.493], ["O", 0.1892, 0.1797, 0.4979], ["O", 0.3572, 0.7082, 0.3313], ["O", 0.8879, 0.511, 0.4052], ["O", 0.1557, 0.6947, 0.6343], ["B", 0.2874, 0.3183, 0.8995], ["O", 0.1708, 0.4051, 0.1564], ["Si", 0.9953, 0.5822, 0.3839], ["Si", 0.6074, 0.3595, 0.0743], ["B", 0.4827, 0.5858, 0.5418], ["B", 0.0939, 0.935, 0.867], ["B", 0.7647, 0.3684, 0.7699], ["O", 0.8788, 0.2568, 0.3774], ["O", 0.0332, 0.0348, 0.2431], ["B", 0.9516, 0.0002, 0.7401], ["B", 0.3048, 0.2868, 0.3134], ["O", 0.7234, 0.7994, 0.3223], ["O", 0.4002, 0.6517, 0.5111], ["O", 0.7036, 0.2016, 0.3519], ["O", 0.711, 0.6161, 0.7511], ["B", 0.5986, 0.1929, 0.3804], ["B", 0.449, 0.8949, 0.0338], ["O", 0.8525, 0.7783, 0.6634], ["O", 0.7319, 0.6141, 0.3616], ["O", 0.9624, 0.3236, 0.139], ["O", 0.0337, 0.2922, 0.4856], ["O", 0.5454, 0.5293, 0.4716], ["B", 0.7839, 0.8548, 0.2492], ["O", 0.6049, 0.5939, 0.9096], ["O", 0.0809, 0.3713, 0.9936], ["Si", 0.8906, 0.0345, 0.5332], ["B", 0.492, 0.2884, 0.2473], ["O", 0.736, 0.3874, 0.0676], ["B", 0.1748, 0.3764, 0.0508], ["O", 0.6669, 0.8388, 0.9835], ["O", 0.474, 0.0934, 0.9325], ["B", 0.7988, 0.552, 0.7667], ["B", 0.381, 0.1536, 0.9342], ["O", 0.1898, 0.0249, 0.3842], ["O", 0.8814, 0.5771, 0.8351], ["O", 0.7351, 0.9168, 0.1723], ["O", 0.3713, 0.2482, 0.8794], ["B", 0.5833, 0.8141, 0.9156], ["O", 0.3422, 0.4455, 0.672], ["B", 0.3039, 0.6628, 0.2453], ["O", 0.2764, 0.5563, 0.2539], ["O", 0.7168, 0.4435, 0.451], ["O", 0.3568, 0.6177, 0.8014], ["B", 0.0284, 0.252, 0.1898], ["O", 0.5232, 0.9208, 0.1116], ["B", 0.9723, 0.7981, 0.3077], ["O", 0.9881, 0.0344, 0.4475], ["O", 0.7899, 0.7336, 0.4941], ["B", 0.6584, 0.21, 0.7436], ["O", 0.0424, 0.6218, 0.4999], ["O", 0.588, 0.2437, 0.0191], ["B", 0.1581, 0.6256, 0.7193], ["B", 0.2361, 0.713, 0.0562], ["O", 0.8678, 0.9362, 0.7724], ["O", 0.567, 0.1826, 0.4856], ["O", 0.2942, 0.1172, 0.991], ["O", 0.2374, 0.3668, 0.3517], ["O", 0.1754, 0.667, 0.8222], ["B", 0.9035, 0.6742, 0.8819], ["B", 0.2206, 0.1298, 0.4054], ["O", 0.2886, 0.1802, 0.3342], ["O", 0.7313, 0.3811, 0.877], ["B", 0.7501, 0.7178, 0.3919], ["Si", 0.0681, 0.9844, 0.3579], ["O", 0.2188, 0.6714, 0.4528], ["O", 0.8044, 0.4541, 0.7148], ["O", 0.0378, 0.848, 0.9032], ["Si", 0.5976, 0.1347, 0.9506], ["Si", 0.6499, 0.931, 0.0761], ["O", 0.746, 0.2743, 0.7181], ["B", 0.0555, 0.7588, 0.9661], ["B", 0.5779, 0.2512, 0.5702], ["B", 0.5465, 0.5005, 0.9157], ["O", 0.9648, 0.6883, 0.3126], ["O", 0.6579, 0.1527, 0.8371], ["O", 0.0482, 0.0037, 0.7933], ["O", 0.3869, 0.3205, 0.2474], ["Si", 0.219, 0.4089, 0.7006], ["O", 0.2706, 0.3508, 0.0039], ["O", 0.5809, 0.361, 0.5566], ["O", 0.1964, 0.9553, 0.9002], ["B", 0.1326, 0.2685, 0.5294], ["B", 0.8563, 0.8274, 0.7629], ["O", 0.1353, 0.7539, 0.0421], ["B", 0.6407, 0.6568, 0.8248], ["B", 0.7894, 0.3805, 0.9717], ["O", 0.5034, 0.5778, 0.6504], ["O", 0.5382, 0.4504, 0.0125], ["O", 0.0564, 0.8529, 0.3551], ["Si", 0.249, 0.9968, 0.0119], ["O", 0.9408, 0.0629, 0.6501], ["Si", 0.423, 0.525, 0.7378], ["O", 0.5674, 0.3515, 0.1973], ["O", 0.4913, 0.4601, 0.8283], ["O", 0.8505, 0.7657, 0.853], ["O", 0.9829, 0.6759, 0.9586], ["O", 0.2829, 0.7208, 0.1558], ["O", 0.898, 0.3729, 0.9637], ["O", 0.8323, 0.9172, 0.529], ["O", 0.4794, 0.8442, 0.9389], ["B", 0.9872, 0.2676, 0.389], ["B", 0.9799, 0.3564, 0.0343], ["B", 0.7784, 0.5239, 0.4065], ["O", 0.049, 0.2545, 0.2982], ["B", 0.2755, 0.6518, 0.8672], ["O", 0.6659, 0.0478, 0.0196], ["O", 0.0803, 0.5068, 0.3209], ["O", 0.6064, 0.7609, 0.8209], ["O", 0.5768, 0.2045, 0.671], ["O", 0.2956, 0.6687, 0.9739], ["O", 0.0811, 0.1761, 0.1268], ["O", 0.1702, 0.3282, 0.6135], ["O", 0.8033, 0.1233, 0.4958], ["B", 0.1404, 0.6617, 0.529], ["B", 0.3279, 0.6769, 0.4328], ["O", 0.3429, 0.9164, 0.0501], ["O", 0.5202, 0.1984, 0.3037], ["B", 0.7962, 0.1946, 0.4114], ["B", 0.0927, 0.0708, 0.1582], ["B", 0.8252, 0.8128, 0.5623], ["Si", 0.1915, 0.4608, 0.2716]]}, "structure_after_r2scan": {"lattice_angstrom": [[12.773, 0.019, -0.398], [0.019, 12.64, 0.344], [-0.398, 0.344, 12.447]], "sites_fractional": [["O", 0.2008, 0.3424, 0.8092], ["O", 0.1549, 0.5028, 0.6718], ["O", 0.8886, 0.8598, 0.2721], ["O", 0.1456, 0.0059, 0.0767], ["B", 0.6371, 0.4347, 0.4975], ["O", 0.1897, 0.1736, 0.4843], ["O", 0.3683, 0.6562, 0.3042], ["O", 0.8948, 0.5123, 0.4022], ["O", 0.1881, 0.6752, 0.6014], ["B", 0.2615, 0.3179, 0.9005], ["O", 0.1367, 0.3971, 0.1421], ["Si", 0.9976, 0.578, 0.3695], ["Si", 0.593, 0.3706, 0.0991], ["B", 0.4901, 0.5496, 0.5298], ["B", 0.1276, 0.9093, 0.8479], ["B", 0.7289, 0.4122, 0.7983], ["O", 0.8825, 0.2542, 0.3686], ["O", 0.0321, 0.0169, 0.2164], ["B", 0.9908, 0.9937, 0.7215], ["B", 0.2974, 0.2952, 0.3061], ["O", 0.7274, 0.7993, 0.3388], ["O", 0.4004, 0.6012, 0.4912], ["O", 0.705, 0.2133, 0.3591], ["O", 0.6802, 0.6675, 0.7812], ["B", 0.6118, 0.2035, 0.4052], ["B", 0.4406, 0.9163, 0.0695], ["O", 0.8653, 0.7862, 0.6771], ["O", 0.7406, 0.6173, 0.3831], ["O", 0.9471, 0.2944, 0.1355], ["O", 0.0394, 0.2855, 0.4759], ["O", 0.5628, 0.5116, 0.4664], ["B", 0.7815, 0.8602, 0.2685], ["O", 0.5749, 0.6126, 0.9253], ["O", 0.0448, 0.3521, 0.9839], ["Si", 0.9108, 0.0271, 0.516], ["B", 0.4891, 0.3083, 0.2749], ["O", 0.7195, 0.3881, 0.0915], ["B", 0.1388, 0.3658, 0.0392], ["O", 0.6455, 0.8636, 0.0093], ["O", 0.4649, 0.1154, 0.9468], ["B", 0.7579, 0.5932, 0.7912], ["B", 0.3694, 0.1655, 0.9362], ["O", 0.183, 0.0324, 0.3645], ["O", 0.8469, 0.6022, 0.8567], ["O", 0.7299, 0.9287, 0.1949], ["O", 0.357, 0.2673, 0.8963], ["B", 0.557, 0.8392, 0.9474], ["O", 0.3442, 0.4237, 0.6881], ["B", 0.3098, 0.6376, 0.2109], ["O", 0.2393, 0.5572, 0.2089], ["O", 0.7376, 0.4419, 0.4651], ["O", 0.3703, 0.617, 0.7631], ["B", 0.0254, 0.2347, 0.1876], ["O", 0.5202, 0.9373, 0.1439], ["B", 0.9727, 0.7989, 0.311], ["O", 0.9888, 0.0308, 0.4196], ["O", 0.8089, 0.7317, 0.5096], ["B", 0.6551, 0.2386, 0.7772], ["O", 0.0633, 0.6065, 0.4794], ["O", 0.5642, 0.256, 0.0551], ["B", 0.1771, 0.6063, 0.6876], ["B", 0.2691, 0.6927, 0.0196], ["O", 0.9048, 0.947, 0.7639], ["O", 0.6073, 0.1697, 0.5115], ["O", 0.2807, 0.1139, 0.964], ["O", 0.2275, 0.3724, 0.332], ["O", 0.1931, 0.641, 0.7914], ["B", 0.9023, 0.688, 0.8878], ["B", 0.2137, 0.1335, 0.3895], ["O", 0.2783, 0.1896, 0.323], ["O", 0.7007, 0.4229, 0.9036], ["B", 0.7604, 0.7178, 0.41], ["Si", 0.0677, 0.9814, 0.3396], ["O", 0.2303, 0.6459, 0.4193], ["O", 0.7483, 0.501, 0.7374], ["O", 0.0767, 0.8149, 0.8583], ["Si", 0.5815, 0.1591, 0.9804], ["Si", 0.6386, 0.949, 0.1024], ["O", 0.7276, 0.3162, 0.7558], ["B", 0.083, 0.7328, 0.936], ["B", 0.6051, 0.2424, 0.5871], ["B", 0.5355, 0.5126, 0.93], ["O", 0.9667, 0.6913, 0.307], ["O", 0.6461, 0.1962, 0.8784], ["O", 0.0883, 0.9855, 0.7736], ["O", 0.3848, 0.3305, 0.2569], ["Si", 0.2206, 0.3931, 0.6905], ["O", 0.2329, 0.3475, 0.9983], ["O", 0.6069, 0.3484, 0.558], ["O", 0.2173, 0.9262, 0.9085], ["B", 0.139, 0.2594, 0.5181], ["B", 0.8791, 0.8424, 0.7688], ["O", 0.165, 0.7159, 0.0105], ["B", 0.6074, 0.6886, 0.8525], ["B", 0.763, 0.3947, 0.9944], ["O", 0.5076, 0.5361, 0.6393], ["O", 0.5293, 0.4632, 0.0296], ["O", 0.0608, 0.8511, 0.3505], ["Si", 0.248, 0.9975, 0.009], ["O", 0.9798, 0.0511, 0.6256], ["Si", 0.4281, 0.5098, 0.7322], ["O", 0.561, 0.3674, 0.2219], ["O", 0.4929, 0.4647, 0.8406], ["O", 0.8674, 0.79, 0.8653], ["O", 0.9974, 0.6688, 0.9428], ["O", 0.3243, 0.6955, 0.1178], ["O", 0.8651, 0.377, 0.9772], ["O", 0.8568, 0.9117, 0.5241], ["O", 0.4594, 0.869, 0.9752], ["B", 0.9887, 0.2582, 0.3817], ["B", 0.9526, 0.3407, 0.034], ["B", 0.7907, 0.5246, 0.4179], ["O", 0.0465, 0.2341, 0.2964], ["B", 0.2953, 0.6433, 0.831], ["O", 0.6493, 0.0672, 0.0479], ["O", 0.0644, 0.5031, 0.298], ["O", 0.568, 0.7882, 0.8553], ["O", 0.5963, 0.2044, 0.6917], ["O", 0.3242, 0.6653, 0.9342], ["O", 0.087, 0.1734, 0.1274], ["O", 0.1845, 0.314, 0.5998], ["O", 0.8209, 0.1148, 0.4848], ["B", 0.1623, 0.6422, 0.4995], ["B", 0.3356, 0.6343, 0.4053], ["O", 0.3406, 0.9442, 0.0871], ["O", 0.5187, 0.2314, 0.3518], ["B", 0.8039, 0.1942, 0.4063], ["B", 0.0905, 0.0657, 0.1403], ["B", 0.8439, 0.8131, 0.5701], ["Si", 0.1688, 0.46, 0.2475]]}, "run_times": ["r²SCAN and HSE06 on the channel's crystal in our DFT code (8 atoms): 8 s on 16 vCPUs (Intel Xeon).", "melt, quench and vibrations of the glass with PET-MAD, 6 runs (130 atoms): 3,027 to 3,882 s each on 4 vCPUs (AMD EPYC).", "r²SCAN relaxation of the glass in our DFT code, 6 runs (130 atoms): 197 to 810 s each on 16 vCPUs (AMD EPYC, Intel Xeon).", "levels of the glass in our DFT code, once with HSE06 and twice with dielectric-dependent PBE0, 6 runs (130 atoms): 247 to 446 s each on 16 vCPUs (AMD EPYC).", "melt and quench of the insulator on the channel with PET-MAD, 10 runs (297 atoms): 1,254 to 2,133 s each on 16 vCPUs (AMD EPYC, Intel Xeon).", "r²SCAN relaxation of the stack in our DFT code, 10 runs (393 atoms): 290 to 465 s each on 16 vCPUs (Intel Xeon)."]}